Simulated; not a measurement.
{"step": "C2H4* → 2 CH2*", "face": "Ru(0001)", "about": "Part of a network of reactions for the thermal atomic layer deposition of Ru on itself. The slab was cut from the crystal at rev-vdW-DF2's lattice (a = 2.711, c = 4.276 Å), and is 6.4 Å thick, with its lowest 50% of atoms held. In rev-vdW-DF2's tests of this slab with Cl, CO and an adatom, a finer k-mesh than the energies' moved an energy of adsorption by up to 0.01 eV (0.5%), a wider cell (where the site was the same) by 0.01 eV (0.6%), and more held layers by 0.07 eV (3.3%), where the percentages are of those energies' mean size.", "method": "Plane-wave PAW DFT in our DFT code. rev-vdW-DF2 made the structures and vibrations, from starts that learned potentials proposed, and r²SCAN+rVV10, optB88-vdW and RPBE are single points on those structures. optB88-vdW is close kin to rev-vdW-DF2, so their agreement shows little, and RPBE has no dispersion, so it binds large fragments too weakly. A star marks what is adsorbed. Each fragment is alone in its cell on a clean face, where a film that grows is crowded and rough. Energies are electronic, with no zero-point energy unless they say so. The slab is Ru64, with its lowest 32 atoms held, in a cell of 1.02 nm² by 22.5 Å, with a dipole correction. Its k-mesh is 2×2 shifted for structures and 3×3 shifted for energies, which are extrapolated from a Gaussian smearing of 0.2 eV. Each energy had a search for lower electronic states. rev-vdW-DF2's also tested for a magnet, and the other methods have spin only where it found one. Wavenumbers are with the slab held still, so by the reduced mass the stretch of a bond to one of its atoms is too low, by up to about half where that atom is much the lighter. Reactants and products are each at their lowest found, and apart, from runs that aren't among those timed here. Free molecules and solids were relaxed in rev-vdW-DF2 too, in cells and meshes of their own, and each method has one cutoff for them and the slab. Atoms count as bonded within 1.22 times the sum of their covalent radii plus 0.1 Å, and hollows of different stacking aren't told apart.", "search": "The learned potential PET-MAD began 18 scans and 40 guesses with the bonds half made, and refined the lowest, which it also tried at 24 other places. Another learned potential climbed from 32 copies of the lowest tops. DFT tried 2 of the lowest paths, and a lower one may exist. Moves between sites and conformers are taken to be faster than the step. One calculator jumped between all these structures, which is the likely cause of any warning on its trajectory's energy.", "known_errors": ["Against 15 barriers of small molecules on Ru, Rh, Ir and NiAl, derived from measurements (three are those of functionals that match molecular beams, one of them RPBE), the mean absolute error was 0.41 eV (46% of the mean size) in rev-vdW-DF2, 0.50 (55%) in r²SCAN+rVV10, 0.35 (39%) in optB88-vdW and 0.16 (18%) in RPBE. On average rev-vdW-DF2 put the 7 from the gas 0.56 eV (77%) too low, the 5 splittings on the surface 0.29 eV (31%) too low and the 3 recombinations 0.28 eV (22%) too high. In rev-vdW-DF2, 29 differences between them of over 0.2 eV (0.87 on average) were 58% off, and 86% had the right sign. So rev-vdW-DF2 missed our pass mark (0.2 eV and 25%, with differences under 50% off and 85% right in sign). RPBE met it. Trends between faces are barely tested. No measured case had a halogen, a precursor or a large ligand, or was on Mo or a silicide.", "A random 162 steps were searched again on PET-MAD alone, about three times as hard and from another seed. In rev-vdW-DF2 its top was over 0.1 eV lower (about 14% of a typical barrier) in 24, and that much higher in 11. Only 10 of the lower ones were converged saddles that lead to the products, and those were at most 0.5 eV lower.", "As a test of the program alone, VASP made r²SCAN+rVV10 single points on the same structures for 1099 steps of smaller fragments without spin. Its barriers differed from our DFT code's by a mean 0.004 eV (0.6% of their mean size), and by at most 0.03."], "outcome": "The top is a saddle that was converged on DFT's forces, with a negative curvature along its mode. DFT relaxations from its two sides gave the structures before and after it. Those could stop at 0.05 eV/Å, so either may be a shelf and no true minimum.", "top_above_the_reactants_eV": {"rev-vdW-DF2": 0.97, "r²SCAN+rVV10": 1.02, "optB88-vdW": 1.02, "RPBE": 1.03, "range": "0.06 eV, 6% of their mean size (0.05 eV without RPBE)"}, "top_above_the_free_molecule_eV": {"rev-vdW-DF2": -0.48, "r²SCAN+rVV10": -0.7, "optB88-vdW": -0.26, "RPBE": 0.5, "range": "1.20 eV, 247% of their mean size (0.44 eV without RPBE)", "signs": "differ, but only by RPBE's"}, "reaction_energy_eV": {"rev-vdW-DF2": -0.09, "r²SCAN+rVV10": -0.16, "optB88-vdW": -0.03, "RPBE": -0.01, "range": "0.15 eV, of values near zero (0.13 eV without RPBE)", "signs": "too near zero to tell"}, "rates": {"about": "By transition-state theory, at kT/h over the highest in free energy of the top and the two sides, with no tunnelling, diffusion or count of equivalent paths. Where two fragments meet, a constant is per site, and is to be multiplied by both coverages. The adsorbate's atoms vibrate harmonically on a rigid slab, with imaginary modes and those under 50 cm⁻¹ raised to that, which understates the entropy of what is loosely bound.", "°C": [200, 300, 400], "forward": {"rev-vdW-DF2_zero_point_change_to_the_top_eV": -0.12, "rev-vdW-DF2_prefactor_over_the_top_at_300_°C_per_s": "1.0e+13", "log10_rate_constant_per_s": {"rev-vdW-DF2": [3.8, 5.5, 6.7], "r²SCAN+rVV10": [3.3, 5.1, 6.3], "optB88-vdW": [3.3, 5.1, 6.3], "RPBE": [3.1, 4.9, 6.2], "range": [0.7, 0.6, 0.5], "range_without_RPBE": [0.5, 0.4, 0.4]}}, "backward": {"rev-vdW-DF2_zero_point_change_to_the_top_eV": 0.07, "rev-vdW-DF2_prefactor_over_the_top_at_300_°C_per_s": "1.1e+13", "log10_rate_constant_per_s": {"rev-vdW-DF2": [1.0, 3.1, 4.6], "r²SCAN+rVV10": [-0.2, 2.1, 3.7], "optB88-vdW": [1.2, 3.3, 4.8], "RPBE": [1.1, 3.2, 4.7], "range": [1.4, 1.2, 1.1], "range_without_RPBE": [1.4, 1.2, 1.1]}}, "from_the_gas": {"about": "Of an ideal gas that is trapped at every collision, and then either leaves or takes this step, on 15 sites a nm².", "collisions_per_site_and_s_at_10_Pa": [15000.0, 14000.0, 13000.0], "log10_chance_per_collision": {"rev-vdW-DF2": [0.0, 0.0, -0.1], "r²SCAN+rVV10": [0.0, 0.0, 0.0], "optB88-vdW": [-0.3, -0.7, -1.0], "RPBE": [-8.1, -7.3, -6.6], "range": [8.1, 7.3, 6.6], "range_without_RPBE": [0.3, 0.7, 1.0]}}}, "in_rev-vdW-DF2": {"apart": {"C2H4*": "C to 2 Ru (×2); H to 1 Ru (×2)", "CH2*": "C to 3 Ru; H to 1 Ru"}, "along_the_path": {"before": {"eV_against_the_top_on_the_structures_mesh": -0.91, "parting_C1–C4_Å": 1.45, "bonded": "C to 2 Ru (×2); H to 1 Ru (×2)"}, "top": {"eV_against_the_top_on_the_structures_mesh": 0.0, "parting_C1–C4_Å": 1.99, "bonded": "C to 3 Ru (×2)"}, "after": {"eV_against_the_top_on_the_structures_mesh": -1.02, "parting_C1–C4_Å": 2.88, "bonded": "C to 3 Ru (×2); H to 1 Ru (×2)"}}, "at_the_top": {"bonds_to_the_slab_Å": {"C1–Ru(s)": [2.05, 2.27, 2.48], "C4–Ru(s)": [2.06, 2.27, 2.45]}, "own_bonds_Å": {"C1–H2": 1.14, "C1–H3": 1.1, "C4–H5": 1.1, "C4–H6": 1.14}, "bader_charge_e": -0.57, "bader_charges_e": {"C1": -0.39, "H2": 0.03, "H3": 0.08, "C4": -0.39, "H5": 0.08, "H6": 0.02}, "work_function_eV": {"clean": 5.3, "with_it": 4.75}, "d_band_centre_of_the_bonded_atoms_when_clean_eV": -1.46, "largest_move_of_a_slab_atom_Å": 0.05, "wavenumbers_cm-1": "552i 134 234 258 489 495 533 539 708 785 850 861 1334 1346 2517 2541 2999 3002", "structure_Å": "C1 0.00 0.00 1.64; H2 -0.97 -0.49 1.97; H3 0.31 0.65 2.47; C4 1.00 -1.72 1.64; H5 1.71 -1.76 2.47; H6 0.09 -2.32 1.96; Ru(s) -1.54 -0.42 0.02; Ru(s) 1.20 -0.44 0.04; Ru(s) -0.16 1.89 0.05; Ru(s) -0.15 -2.82 0.02; Ru(s) 2.54 -2.78 0.05"}}, "notes": ["No barrier was sought between the gas and its adsorbed state."], "run_times": ["a search for a fragment's poses with the learned potential PET-MAD (70 atoms): 76 s on 16 vCPUs (AMD EPYC).", "a search for a step's saddles with the learned potential PET-MAD (70 atoms): 503 s on 16 vCPUs (AMD EPYC).", "rev-vdW-DF2 search for a saddle and its ends in our DFT code, with the learned potential PET-MAD choosing the steps (70 atoms): 443 s on 16 vCPUs (AMD EPYC).", "rev-vdW-DF2 relaxation of a slab in our DFT code (64 atoms): 29 s on 16 vCPUs (AMD EPYC).", "rev-vdW-DF2 single point on a slab in our DFT code, with a search for lower electronic states, 3 runs (64 to 70 atoms): 16 to 310 s each on 16 vCPUs (AMD EPYC).", "r²SCAN+rVV10 single point on a slab in our DFT code, with a search for lower electronic states, 2 runs (64 to 70 atoms): 103 to 130 s each on 16 vCPUs (AMD EPYC).", "optB88-vdW single point on a slab in our DFT code, with a search for lower electronic states, 2 runs (64 to 70 atoms): 32 to 56 s each on 16 vCPUs (AMD EPYC).", "RPBE single point on a slab in our DFT code, with a search for lower electronic states, 2 runs (64 to 70 atoms): 24 to 31 s each on 16 vCPUs (AMD EPYC).", "searches for saddles and their ends with a learned potential, and not DFT (70 atoms): 10 s on one shared H100.", "rev-vdW-DF2 force constants of an adsorbate by finite differences in our DFT code (70 atoms): 331 s on 16 vCPUs (AMD EPYC)."]}